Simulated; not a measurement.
{"formula": "BaYAu2Sb2", "space_group": "P-3m1", "property": "Mössbauer parameters", "of": {"nucleus": "197Au"}, "method": {"name": "r²SCAN+rVV10", "program": "dft", "known_error": "Those of linear gold(I) were 11 to 38% too small, and those of square-planar gold(III) up to 1.9 mm/s off, most of all where the measured one is near zero."}, "notes": ["Spin–orbit coupling is left out, which can move the gradients at and beside Au and Sb. In our tests it moved some heavy elements' by next to nothing, and Bi's in Bi₂Se₃ by over half.", "The line was fitted to shifts from −1.47 to +2.45 mm/s, so one outside that range may be further off."], "values": {"sites": {"Au": {"isomer_shift_mm_per_s": null, "quadrupole_splitting_mm_per_s": 2.73, "Vzz_1e21_V_per_m2": 25.7, "asymmetry": 0, "Vzz_axis": "along c"}}}, "structure": {"cell": {"a": 4.624, "c": 8.828}, "sites": [["Ba", "1a", 0, 0, 0], ["Y", "1b", 0, 0, 0.5], ["Au", "2d", "1/3", "2/3", 0.3167], ["Sb", "2d", "1/3", "2/3", 0.7398]], "relaxed_in": "r²SCAN+rVV10", "starting_structure": "a calculated one from the Alexandria database"}, "ground_state": {"method": "r²SCAN+rVV10", "program": "dft", "energy_above_hull_meV_per_atom": 65, "magnetic_order": "none"}, "notes_on_the_results": {"notes": ["The parameters are for atoms at rest. Velocities are for the γ ray of 77.3 keV. The splitting has the sign of eQVzz, for the ground level's tabulated quadrupole moment Q of +547 mb (Stone, IAEA, INDC(NDS)-0833, 2021).", "At Au the isomer shift comes out as +3.40 mm/s.", "By Löwdin's projections in the DFT code, Au's d orbitals hold 9.65 electrons, and dxy + dx²−y² − (dxz + dyz)/2 − dz² is −0.06, with z along the axis of Vzz. These counts move charge from anions to cations, so they compare only between sites with like neighbours, and to about 0.03 electron. A positive imbalance makes Vzz more positive, but uneven p orbitals, which aren't counted, often outweigh it.", "The isomer shift is against a source in Pt, from the density at the nucleus by a straight line that is fitted to the measured shifts of 12 sites. It misses those by nearly a fifth of their range, so the shift isn't given as a value."]}, "run_times": {"this_property": ["r²SCAN+rVV10 single point with electric field gradients (6 atoms, 3,000 k-points): 37 s on 4 vCPUs (Intel Xeon).", "r²SCAN+rVV10 single point with electric field gradients on a coarser k-mesh as a check (6 atoms, 1,536 k-points): 35 s on 4 vCPUs (Intel Xeon).", "r²SCAN+rVV10 single point (6 atoms, 648 k-points): 23 s on 4 vCPUs (AMD EPYC).", "Together these used 6.3 vCPU-minutes."]}}